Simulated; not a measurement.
{"formula": "Rb4ZnSb2", "space_group": "R-3m", "property": "phonon spectrum", "method": {"name": "harmonic phonons by finite displacements in r²SCAN+rVV10", "program": "The DFT code for the forces and phonopy 4.13 for the interpolation, with our own scripts for the force constants and sums", "known_error": "In our tests of r²SCAN on insulators without moments, the highest optical frequency at Γ, without any longitudinal shift, was typically 1.3% from the measured one (91 crystals) and the entropy at 298 K 1.2% (62), with nine in ten within about 6 and 4%, but one soft polar mode was 30% too low."}, "notes": ["The force constants are from frozen waves at 4 distinct wavevectors, on a superlattice that is at least 12 Å across.", "The LO–TO splitting is from Born charges and ε∞ found by perturbation theory with r²SCAN.", "The optical frequencies at Γ are without the shift of the longitudinal modes.", "The sums over the modes are given whether or not the crystal survives to each temperature, and leave out anharmonicity and thermal expansion.", "An instability between the calculated wavevectors could be missed, as could a weak one to a uniform strain.", "The Debye temperature is that of a Debye spectrum with the same mean frequency, and can lie far from the usual one, which rests on the sound waves.", "The dispersion's lines are in the reciprocal axes of the conventional cell, and run from Γ up to the wave that doubles the primitive cell. A point with * is interpolated, which is least sure for the lowest branches, and can make a real mode imaginary. At ζ = 0 the longitudinal modes have their shift for that direction.", "Wavevectors q are in the reciprocal axes of the conventional cell.", "The values leave out spin–orbit coupling.", "The remaining notes are on the crystal's structure and ground state.", "Without spin–orbit coupling, a narrow gap in r²SCAN+rVV10 of a compound of Sb, Te, Hg or Tl can be too wide as well as too narrow."], "structure": {"cell": {"a": 6.184, "c": 29.403}, "sites": [["Rb", "6c", 0, 0, 0.2081], ["Rb", "6c", 0, 0, 0.3755], ["Zn", "3a", 0, 0, 0], ["Sb", "6c", 0, 0, 0.0839]], "relaxed_in": "r²SCAN+rVV10", "starting_structure": "a calculated one, made by putting other elements into a structure from the Materials Project or the Crystallography Open Database and relaxing it with the learned potential PET-OMat"}, "values": {"has_imaginary_modes": false, "highest_frequency_cm-1": 294, "optical_frequencies_at_gamma_cm-1": [22, 22, 44, 45, 63, 63, 70, 73, 73, 78, 82, 82, 85, 85, 90, 90, 154, 286], "highest_longitudinal_frequency_at_gamma_cm-1": 294, "frequencies_at_zone_boundary_cm-1": {"q = (0, 0, 3/2)": [12, 12, 17, 17, 36, 44, 56, 65, 65, 69, 69, 70, 73, 83, 83, 85, 85, 91, 91, 157, 294], "q = (1/2, 0, 1/2)": [23, 34, 34, 35, 36, 54, 56, 61, 61, 62, 65, 72, 78, 80, 84, 85, 85, 93, 95, 151, 283], "q = (0, 1/2, 1)": [29, 32, 34, 38, 40, 54, 54, 58, 60, 66, 66, 70, 71, 80, 83, 87, 88, 93, 93, 151, 285]}, "dispersion_cm-1": {"(ζ, 0, 0)": {"ζ = 0": [0, 0, 0, 22, 22, 44, 45, 63, 63, 70, 73, 73, 78, 82, 85, 85, 89, 90, 102, 154, 286], "ζ = 3/8*": [22, 31, 33, 34, 36, 56, 56, 57, 59, 62, 67, 68, 78, 80, 85, 86, 91, 92, 93, 152, 284], "ζ = 3/4*": [20, 26, 31, 36, 37, 47, 48, 59, 60, 66, 67, 72, 74, 83, 84, 87, 90, 92, 93, 153, 288], "ζ = 9/8*": [15, 18, 22, 27, 34, 42, 50, 64, 64, 68, 68, 70, 77, 83, 85, 86, 88, 91, 91, 155, 292], "ζ = 3/2": [29, 32, 34, 38, 40, 54, 54, 58, 60, 66, 66, 70, 71, 80, 83, 87, 88, 93, 93, 151, 285]}, "(ζ, ζ, 0)": {"ζ = 0": [0, 0, 0, 22, 22, 44, 45, 63, 63, 70, 73, 73, 78, 82, 85, 85, 89, 90, 102, 154, 286], "ζ = 1/6*": [17, 27, 31, 35, 35, 48, 50, 57, 59, 64, 70, 71, 77, 82, 84, 85, 92, 92, 96, 152, 284], "ζ = 1/4*": [24, 32, 35, 39, 43, 51, 55, 56, 60, 63, 67, 73, 77, 78, 82, 84, 89, 93, 95, 151, 283], "ζ = 1/3*": [30, 33, 34, 43, 50, 51, 54, 56, 57, 64, 68, 72, 75, 76, 83, 84, 85, 94, 95, 151, 283], "ζ = 1/2": [29, 32, 34, 38, 40, 54, 54, 58, 60, 66, 66, 70, 71, 80, 83, 87, 88, 93, 93, 151, 285]}, "(0, 0, ζ)": {"ζ = 0": [0, 0, 0, 22, 22, 44, 50, 63, 63, 70, 73, 73, 82, 82, 85, 85, 90, 90, 90, 154, 294], "ζ = 3/8*": [4, 4, 13, 22, 22, 44, 50, 63, 63, 70, 72, 72, 82, 82, 85, 85, 88, 90, 90, 154, 294], "ζ = 3/4*": [7, 7, 21, 21, 25, 44, 50, 64, 64, 70, 71, 71, 83, 83, 83, 85, 85, 90, 90, 155, 294], "ζ = 9/8*": [10, 10, 19, 19, 34, 44, 53, 65, 65, 70, 70, 71, 76, 83, 83, 85, 85, 91, 91, 156, 294], "ζ = 3/2": [12, 12, 17, 17, 36, 44, 56, 65, 65, 69, 69, 70, 73, 83, 83, 85, 85, 91, 91, 157, 294]}}, "density_of_states": {"bin_width_cm-1": 20, "percent_of_modes": [2, 20, 18, 24, 26, 0, 0, 5, 0, 0, 0, 0, 0, 0, 5]}, "mean_frequency_cm-1": 77, "mean_frequency_by_element_cm-1": {"Rb": 61, "Zn": 131, "Sb": 82}, "debye_temperature_of_the_mean_frequency_K": 148, "widest_gap_cm-1": 126, "branch_groups": [{"branches": 19, "range_cm-1": [0, 102], "kinetic_energy_percent": {"Rb": 63, "Sb": 25, "Zn": 12}}, {"branches": 1, "range_cm-1": [151, 157], "kinetic_energy_percent": {"Sb": 98}}, {"branches": 1, "range_cm-1": [283, 294], "kinetic_energy_percent": {"Zn": 77, "Sb": 23}}], "zero_point_energy_meV_per_atom": 14.3, "vibrational_free_energy_meV_per_atom": {"50 K": 11, "100 K": 0, "200 K": -39, "298 K": -89, "600 K": -289, "1000 K": -614}, "vibrational_entropy_J_per_K_mol_atoms": {"50 K": 14.5, "100 K": 28.4, "200 K": 44.5, "298 K": 54.2, "600 K": 71.5, "1000 K": 84.2}, "isochoric_heat_capacity_J_per_K_mol_atoms": {"50 K": 17.5, "100 K": 22.1, "200 K": 24.1, "298 K": 24.5, "600 K": 24.8, "1000 K": 24.9}, "isochoric_specific_heat_at_298_K_J_per_g_K": 0.264, "mean_on_site_force_constant_N_per_m": {"Rb": 21, "Zn": 99, "Sb": 72}, "rms_displacement_along_one_axis_at_298_K_Å": {"Rb": 0.204, "Zn": 0.166, "Sb": 0.179}, "rms_displacement_along_one_axis_at_0_K_Å": {"Rb": 0.062, "Zn": 0.056, "Sb": 0.051}, "rms_displacement_by_axis_at_298_K_Å": {"Rb": {"c": 0.227, "perpendicular to c": 0.191}, "Zn": {"c": 0.163, "perpendicular to c": 0.168}, "Sb": {"c": 0.161, "perpendicular to c": 0.187}}}, "ground_state": {"method": "r²SCAN+rVV10", "program": "dft", "energy_above_hull_meV_per_atom": 8, "magnetic_order": "none"}, "notes_on_the_results": {"notes": ["The zone's boundary is listed only where a wave doubles the cell. The softest mode there has 50% of its kinetic energy on Sb and 50% on Rb, and moves the atoms mostly perpendicular to c.", "The remaining notes are on the crystal's structure and ground state.", "The crystal lies 8 meV per atom above another structure of this formula, one from our own calculations in space group C222_1."]}, "run_times": {"this_property": ["r²SCAN+rVV10 single point (7 atoms, 128 k-points): 16 s on 4 vCPUs (Intel Xeon).", "r²SCAN+rVV10 single point, 28 runs: from 13 s to 39 s (both of those: 14 atoms, 64 k-points) on 16 vCPUs, summing to 13 min.", "r²SCAN DFPT permittivity and Born charges with their ground state (7 atoms, 108 k-points, further k-points of its own for the field's response): 27 s on 16 vCPUs (Intel Xeon).", "phonopy, phonon spectrum and thermal properties from given force constants (7 atoms): 2 s on 4 vCPUs (AMD EPYC).", "phonopy, phonon density of states from given force constants (7 atoms): 3 s on 4 vCPUs (AMD EPYC).", "phonopy, phonon dispersion from given force constants (7 atoms): 1 s on 4 vCPUs (AMD EPYC).", "Together these used 3.5 vCPU-hours."]}}